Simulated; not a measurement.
{"formula": "LaNi2GaAs", "space_group": "P4/nmm", "property": "plasma frequency and Fermi velocity", "method": {"name": "r²SCAN", "program": "The DFT code and BoltzTraP2 26.3.1", "known_error": "In our tests on 28 metals, its plasma frequencies missed the measured ones by 13% in the median and were mostly too high, most of all in the magnets Fe and FeSn, at 1.7 and 2.6 times the measured."}, "notes": ["BoltzTraP2 interpolated the bands from 765 irreducible k-points. The sums over the Fermi surface are at 300 K, without spin–orbit coupling. The plasma frequency is Drude's, unscreened. All electrons are taken to have one mean free path λ, which isn't calculated. Correlations that make electrons heavier are left out."], "values": {"plasma_frequency_eV": 4.18, "rms_fermi_velocity_1e5_m_per_s": 4.58, "resistivity_times_mean_free_path_1e-16_ohm_m2": 13.4, "lowest_plasma_frequency_eV": 3.39, "highest_plasma_frequency_eV": 4.52, "resistivity_times_mean_free_path_along_best_axis_1e-16_ohm_m2": 11.5, "resistivity_times_mean_free_path_along_worst_axis_1e-16_ohm_m2": 20.5}, "structure": {"origin_choice": 2, "cell": {"a": 4.167, "c": 9.786}, "sites": [["La", "2c", 0.25, 0.25, 0.2428], ["Ni", "2a", 0.75, 0.25, 0], ["Ni", "2c", 0.25, 0.25, 0.6307], ["Ga", "2b", 0.75, 0.25, 0.5], ["As", "2c", 0.25, 0.25, 0.8717]], "relaxed_in": "r²SCAN", "starting_structure": "a calculated one from the Open Quantum Materials Database"}, "ground_state": {"method": "r²SCAN", "program": "dft", "energy_above_hull_meV_per_atom": 119, "magnetic_order": "none"}, "notes_on_the_results": {"notes": ["The plasma frequency is 4.52 eV in the ab plane and 3.39 along c, with a root mean square of 4.18. On their own k-mesh, these sums have 0.54 states per eV and atom at the Fermi level.", "The resistivity times λ is 11.5 × 10⁻¹⁶ Ω m² in the ab plane and 20.5 along c, with a harmonic mean of 13.4."]}, "run_times": {"this_property": ["r²SCAN single point with band energies (10 atoms, 256 k-points, bands at 56 k-points): 14 s on 4 vCPUs (AMD EPYC).", "r²SCAN single point with band energies, 6 runs (10 atoms, 256 k-points): from 10 s (bands at 126 k-points) to 23 s (bands at 320 k-points) on 16 vCPUs (AMD EPYC), summing to 1.7 min.", "BoltzTraP2, band interpolation and Boltzmann transport, 4 runs (10 atoms, 8 bands): from 5 s (56 irreducible k-points) to 7 s (765 irreducible k-points) on 4 vCPUs (AMD EPYC), summing to 24 s.", "Together these used 30 vCPU-minutes."]}}